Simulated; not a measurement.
{"formula": "YScAgAu", "space_group": "F-43m", "property": "optical response and colour of a metal", "method": {"name": "r²SCAN", "program": "dft", "known_error": "In our tests on 21 metals, its reflectance near 633 nm missed the measured one by 4 percentage points in the median, but by 19 to 28 in copper, TiN and AuAl₂, and in an earlier test by 38 in VN."}, "notes": ["The spectrum is that of independent particles, without local fields or spin–orbit coupling. The free electrons' damping isn't calculated, but taken as 0.1 eV. The transitions between bands are smeared by 0.1 eV, and their lifetimes, which would smooth peaks and dips, are left out.", "A reflectance is a flat surface's at normal incidence, and the colour is that of its mirror reflection in daylight. They and ε are means over polarisations. The film is free-standing and has that mean ε, and the sunlight is AM1.5G. The sphere is far smaller than the wavelength, and a value for a range is a mean over photon energy. The dip is the lowest clear local minimum from 390 to 750 nm, and its place is only rough.", "r²SCAN puts the filled d bands of Ag and Au too high, so any transitions from them begin too low, in a true metal by some tenths of an eV.", "The lowest plasmon is taken as the first energy at which ε₁ rises through zero with an ε₂ under 2, or under 5 if that zero is sharp. The strongest peak of energy loss can lie far higher. Over 8 eV ε₁ often grazes zero, so the plasmon can be many eV wide, and another zero could have counted. Its energy hasn't been tested against measurement."], "structure": {"cell": {"a": 7.009}, "sites": [["Y", "4a", 0, 0, 0], ["Sc", "4b", 0.5, 0.5, 0.5], ["Ag", "4c", 0.25, 0.25, 0.25], ["Au", "4d", 0.75, 0.75, 0.75]], "relaxed_in": "r²SCAN", "starting_structure": "a calculated one from the Open Quantum Materials Database"}, "values": {"unscreened_plasma_energy_of_free_electrons_eV": 4.45, "lowest_plasmon_eV": 11.68, "interband_onset_eV": null, "reflectance_percent": {"450 nm": 19, "550 nm": 46, "633 nm": 56, "650 nm": 57}, "permittivity_at_633_nm": {"ε1": -5.0, "ε2": 7.1}, "dip_in_reflectance": {"wavelength_nm": 460, "reflectance_percent": 19}, "interband_ε2": {"0.5 eV": 90, "0.75 eV": 36, "1 eV": 14, "1.25 eV": 8.8, "1.5 eV": 8.8, "2 eV": 6.6, "3 eV": 5.0, "5 eV": 6.4}, "plasmonic_quality_−ε1/ε2_at_633_nm": 0.7, "colour_CIELAB": {"L*": 73, "a*": 2, "b*": 34, "C*": 34}, "sunlight_absorbed_by_an_opaque_piece_percent": 40, "daylight_through_a_10_nm_film_percent": 57, "absorption_of_a_small_sphere_in_water_um2_per_um3": {"400 to 700 nm": 31, "700 to 1350 nm": 8.2}, "mean_interband_ε2_from_800_to_2500_nm": 26}, "ground_state": {"method": "r²SCAN", "program": "dft", "energy_above_hull_meV_per_atom": 45, "magnetic_order": "none"}, "notes_on_the_results": {"notes": ["The mean ε₁ first rises through zero at 2.52 eV, but with an ε₂ of 3.8 that is too damped to count as a plasmon. With such a loss a zero counts only if its width is under a fifth of its energy, and this one's width is 0.73 eV. The lowest zero that is sharp, or has little loss, is the plasmon at 11.68 eV.", "Up to 8 eV, the mean ε₂ of the transitions between bands has local peaks of 9.1 at 3.6 eV and 9.5 at 6.2 eV. It is already over 1 at 0.3 eV, the lowest energy that is looked at, so no onset is given. A clear window, in which it stays under 1 just above the plasmon, is looked for only where the plasmon lies under 5 eV.", "Between 0.5 and 5 eV, a small sphere of it in water absorbs with its most prominent peak at 2.36 eV, where its cross-section for each volume is 49 μm² per μm³ and ε is −1.8 + 4.5i. The sphere's plasmon needs ε₁ near −3.5 and a small ε₂."]}, "run_times": {"this_property": ["r²SCAN single point with independent-particle optics (4 atoms, 9×9×9 k-mesh, 67 bands, k·p interpolation between the k-points): 22 s on 4 vCPUs (AMD EPYC)."]}}